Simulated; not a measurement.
{"molecule": "ZnEt(SiMe3)", "what": "The cross section and rate for the ionisation of ethyl(trimethylsilyl)zinc by electrons, with its polarisability, in the gas", "formula": "C5H14SiZn", "ligands": {"Et": "ethyl", "SiMe3": "trimethylsilyl"}, "about": "Each species is calculated as one molecule in vacuum, in its lowest form found. Molecules are chosen to fill series, and some have never been made.", "series": ["The ions of Zn(SiMe3)X, in the gas", "The ions of ZnEtX, in the gas", "The ions of ZnEt₂₋ₙ(SiMe3)ₙ, in the gas"], "method": {"structure": "The lowest form found of the neutral, a singlet, from starts that the learned potential OrbMol-v2 proposed. It was relaxed in ωB97X-D3(BJ), in PySCF.", "cross_section": "The binary-encounter-Bethe (BEB) model of Kim and Rudd (Phys. Rev. A 50, 3954), a formula with no fitted constant, on the binding and kinetic energies of Hartree–Fock orbitals from PySCF 2.15.1. Those are in def2-TZVP. The level with the largest share (98%) of the orbital that ωB97X-D3(BJ)'s ion lacks is moved to ωB97M-V's vertical ionisation energy, as is any that lies above that, and the others keep Hartree–Fock's energies, which are often too deep. The rates depend strongly on those levels, so they're rougher than the peak. It's the total over all the ions that a collision gives, but leaves out excitation followed by autoionisation. Orbitals of like energies are listed together. Atoms beyond Ne have that basis uncontracted, and SBKJC core potentials, after Huo and Kim (Chem. Phys. Lett. 319, 576). Ionisation from those cores is left out.", "on_G₀W₀'s_levels": "The same sum, on ωB97X-D3(BJ)'s orbitals in that basis, with their binding energies from PySCF's G₀W₀ (density-fitted, by analytic continuation), and with no level moved. Each estimates a band of the photoelectron spectrum, without spin–orbit coupling, though beyond about 20 eV a real band often breaks up into satellites. Levels that DFT puts deeper than 40 eV only keep DFT's energies, and are marked so. A level's make-up is Löwdin's, in the free atoms' orbitals.", "dipole_and_polarisability": "ωB97M-V without its VV10 term, in PySCF, with all electrons in x2c-TZVPPall and diffuse functions. The polarisability is the electronic part alone, from the dipole in small static fields."}, "checks_against_measurements": ["On 13 measured peak cross sections of main-group molecules (etchants, CO2 and halides of Si, Ga, Ge and Sn), BEB on Hartree–Fock's levels is off by a mean of 1.54 Å² (20.6%), and it misses the limits that were set beforehand (20% in values, 50% in their differences, and 85% of those with the right sign). Its mean signed error is -9.8%, and its largest is 3.71 Å². Its differences between related molecules are 38% off, and 10 of the 11 that are clearly not zero have the right sign. On those 13, BEB on G₀W₀'s levels is off by 22.7%, and misses the limits too. On 7 more (alcohols, oxides of nitrogen and C2H2), which are too few to judge, the two are off by 12.5% and 20.6%, or 16.1% and 19.5% with a rough value for SiMe4.", "The rates, and the cross sections away from the peak, aren't checked.", "On 240 measured photoelectron bands up to 20 eV, of 50 small closed-shell molecules with no metal (matched in order), G₀W₀ is off by a mean of 0.24 eV (1.6%) and at most 1.0 eV, which passes the limit of 3% that was set beforehand. On 58 measured first bands of closed shells, many with heavy atoms, G₀W₀ is off by a mean of 0.15 eV (1.3%) and at most 0.5 eV, which passes the limit of 3% that was set beforehand. Radicals' aren't checked.", "On 16 measured polarisabilities (of hydrides, halides, three metallocenes and OsO4), ωB97M-V is off by a mean of 0.31 Å³ (3.6%), which passes the limit of 6% that was set beforehand, as do its trends. It had no case like this one, so this counts as unchecked."], "vertical_ionisation_energy_eV": {"ωB97M-V": 8.03, "PBE0-D3(BJ)": 7.77, "r²SCAN-D4": 7.67, "B2GP-PLYP-D3(BJ)": 7.92}, "Hartree–Fock_orbitals_[binding_eV,kinetic_eV,electrons]": [[8.5, 25.7, 2, "moved to the ionisation energy"], [10.8, 27.9, 2], [11.5, 28.4, 4], [12.7, 28.5, 2], [13.3, 33.2, 2], [14.4, 26.0, 6], [15.1, 25.0, 6], [15.4, 23.2, 2], [15.6, 25.9, 2], [16.7, 23.9, 2], [20.6, 233.0, 2], [21.1, 300.0, 8], [22.2, 83.2, 2], [24.8, 33.0, 4], [26.0, 28.5, 2], [26.9, 35.5, 2], [105.7, 151.2, 6], [158.0, 79.3, 2], [304.7, 435.9, 10]], "BEB_cross_section_Å²": {"10 eV": 0.513, "12 eV": 1.25, "15 eV": 3.2, "20 eV": 8.07, "30 eV": 14.8, "50 eV": 20.0, "70 eV": 21.0, "100 eV": 20.3, "200 eV": 16.0, "500 eV": 9.54, "1000 eV": 5.86}, "its_peak": {"eV": 71, "Å²": 21.0}, "BEB_rate_coefficient_for_Maxwellian_electrons_m³_per_s": {"kT = 2 eV": {"value": 7.5e-16, "with_the_methods'_highest_and_lowest_ionisation_energies": [7.5e-16, 8.9e-16]}, "kT = 3 eV": {"value": 5.1e-15, "with_the_methods'_highest_and_lowest_ionisation_energies": [5.1e-15, 5.6e-15]}, "kT = 5 eV": {"value": 3e-14, "with_the_methods'_highest_and_lowest_ionisation_energies": [3e-14, 3.2e-14]}, "kT = 10 eV": {"value": 1.5e-13, "with_the_methods'_highest_and_lowest_ionisation_energies": [1.5e-13, 1.5e-13]}}, "on_G₀W₀'s_levels": {"G₀W₀_levels_[binding_eV,kinetic_eV,electrons,make-up]": [[8.2, 27.8, 2, "43% C 2p, 31% Si 3p"], [10.4, 31.0, 2, "37% C 2p, 34% Zn 4s"], [10.7, 29.5, 4, "68% C 2p"], [12.1, 31.1, 2, "51% C 2p, 47% H 1s"], [12.4, 37.4, 2, "76% C 2p"], [13.6, 27.0, 6, "59% C 2p, 39% H 1s"], [14.1, 36.2, 2, "63% C 2p, 28% H 1s"], [14.3, 25.2, 6, "58% C 2p, 33% H 1s"], [14.7, 37.9, 2, "61% C 2p, 31% H 1s"], [15.2, 79.0, 2, "44% C 2p, 21% Si 3s"], [16.3, 211.8, 2, "70% Zn 3d"], [16.4, 295.7, 8, "97% Zn 3d"], [19.6, 41.4, 2, "38% C 2s, 35% H 1s"], [21.8, 33.9, 4, "52% C 2s, 38% H 1s"], [22.7, 28.5, 2, "49% C 2s, 33% H 1s"], [23.5, 35.6, 2, "61% C 2s, 30% H 1s"], [90.1, 150.6, 6, "100% Zn 3p", "DFT's"], [137.4, 78.8, 2, "99% Zn 3s", "DFT's"], [278.8, 435.5, 10, "99% C 1s", "DFT's"]], "BEB_cross_section_Å²": {"10 eV": 0.433, "12 eV": 1.37, "15 eV": 3.9, "20 eV": 9.23, "30 eV": 16.5, "50 eV": 22.0, "70 eV": 23.0, "100 eV": 22.2, "200 eV": 17.6, "500 eV": 10.6, "1000 eV": 6.51}, "its_peak": {"eV": 70, "Å²": 23.0}, "BEB_rate_coefficient_for_Maxwellian_electrons_m³_per_s": {"kT = 2 eV": 8e-16, "kT = 3 eV": 5.7e-15, "kT = 5 eV": 3.4e-14, "kT = 10 eV": 1.7e-13}, "agreement": "Its first level, at 8.18 eV, is 2% above ωB97M-V's vertical ionisation energy. Its peak is 9% above that on Hartree–Fock's levels, and its rate at kT = 3 eV is 12% above theirs."}, "in_ωB97M-V": {"dipole_moment_D": 0.36, "mean_polarisability_Å³": 18.2}, "atoms_in_ωB97X-D3(BJ)_Å": "Zn 0.000 0.000 0.000; C 0.460 -2.595 1.355; C 0.321 -1.085 1.612; H -0.446 -3.018 0.889; H 0.637 -3.166 2.284; H 1.301 -2.821 0.678; H 1.230 -0.706 2.116; H -0.503 -0.902 2.326; C -0.202 0.246 -3.516; Si -0.380 1.293 -1.956; C 0.847 2.721 -2.087; C -2.115 2.032 -1.963; H -0.923 -0.587 -3.527; H 0.808 -0.185 -3.600; H -0.382 0.860 -4.414; H 0.767 3.402 -1.224; H 0.656 3.310 -3.000; H 1.886 2.358 -2.132; H -2.276 2.628 -2.877; H -2.276 2.695 -1.097; H -2.889 1.248 -1.932", "run_times": ["ωB97X-D3(BJ) relaxations of a neutral species, with its vibrations, and its single points in four functionals and with spin–orbit coupling, and its ions at that structure, its Hartree–Fock orbitals and its dipole in small fields, in PySCF (21 atoms): 732 s on 8 vCPUs (Intel Xeon).", "ωB97X-D3(BJ) single points of a neutral and its cation, with the neutral's Hartree–Fock orbitals and G0W0 levels, in PySCF (21 atoms): 170 s on 8 vCPUs (Intel Xeon)."]}